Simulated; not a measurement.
{"formula": "LaCuGeF", "space_group": "P4/nmm", "property": "relaxed structure and formation energy", "method": {"name": "r²SCAN", "program": "dft", "known_error": "On compounds other than oxides and halides in our tests, it missed measured formation enthalpies by 0.06 eV per atom and volumes by 1.6% on average. Its competing phases and elements may have used any of our builds. Put on one zero, their energies agreed within 0.13 meV per atom in nine of ten, but about one magnetic run in fifty ended in another state."}, "notes": ["A learned potential took the relaxation's first steps, and DFT finished it. No distortion of lower symmetry was looked for, except any that an order of spins or orbitals brings, so the crystal may be unstable against one.", "The hull is built from a list of measured and predicted phases of these elements, in the same method. Most of those were relaxed by a learned potential and then loosely by DFT, which in a few left the potential's cell as it was.", "In our tests the cohesive energies of 22 transition metals missed by 0.4 eV per atom on average, and a compound carries its elements' errors in proportion.", "The states at the Fermi level are averaged over about 0.1 eV.", "The formation energy is relative to double hcp La, fcc Cu, diamond Ge and F₂ molecules.", "Our list of phases has no other structure of this formula, so none was compared."], "values": {"formation_energy_eV_per_atom": -1.879, "energy_above_hull_meV_per_atom": 61, "cohesive_energy_eV_per_atom": 5.03, "band_gap_eV": 0.0, "states_at_fermi_level_per_eV_per_atom": 0.35, "unenhanced_sommerfeld_coefficient_mJ_per_K2_per_mol_of_atoms": 0.83, "density_g_per_cm3": 6.91, "volume_Å3_per_atom": 17.68, "magnetic_order": "none", "dimensions_of_bonding": 3, "is_polar": false, "nearest_neighbours_Å": {"Cu–Ge": 2.42, "La–F": 2.6}, "neighbours": {"La": "4 F at 2.60 Å, 4 Ge at 3.20 Å and 4 Cu at 3.29 Å [1 more Ge at 3.81 Å]", "Cu": "4 Ge at 2.42 Å, 4 Cu at 2.93 Å and 4 La at 3.29 Å", "Ge": "4 Cu at 2.42 Å and 4 La at 3.20 Å [1 more La at 3.81 Å]", "F": "4 La at 2.60 Å [FLa₄ tetrahedron]"}, "shortest_distances_of_other_pairs_Å": {"Ge–Ge": 3.85}, "lowest_mixture_of_other_formulas": [{"formula": "La3Cu4Ge4", "space_group": "Immm", "share_of_atoms": 0.458, "formation_energy_eV_per_atom": -0.681, "structure_is_from": "OQMD"}, {"formula": "LaF3", "space_group": "P-3c1", "share_of_atoms": 0.333, "formation_energy_eV_per_atom": -4.508, "structure_is_from": "the Materials Project"}, {"formula": "LaCu2Ge2", "space_group": "I4/mmm", "share_of_atoms": 0.208, "formation_energy_eV_per_atom": -0.601, "structure_is_from": "the Materials Project"}], "energy_above_that_mixture_meV_per_atom": 61}, "structure": {"origin_choice": 2, "cell": {"a": 4.139, "c": 8.256}, "sites": [["La", "2c", 0.25, 0.25, 0.3101], ["Cu", "2a", 0.75, 0.25, 0], ["Ge", "2c", 0.25, 0.25, 0.8481], ["F", "2b", 0.75, 0.25, 0.5]], "relaxed_in": "r²SCAN", "before_relaxation": {"source": "a calculated one from the Alexandria database", "space_group": "P4/nmm", "origin_choice": 2, "cell": {"a": 4.169, "c": 8.245}, "sites": [["La", "2c", 0.25, 0.25, 0.3093], ["Cu", "2a", 0.75, 0.25, 0], ["Ge", "2c", 0.25, 0.25, 0.8451], ["F", "2b", 0.75, 0.25, 0.5]]}}, "notes_on_the_results": {"notes": ["Through its 4 F, La shares edges with 4 La, and corners with 4 La (La–F–La 106°). That count leaves out Cu and Ge.", "No lower state came from starting with parallel or opposed spins."]}, "run_times": {"relaxation_and_ground_state": ["The learned potential PET-MAD, first guess at the structure, which DFT may not use (8 atoms): 10 s on 4 vCPUs (Intel Xeon).", "r²SCAN single point, 10 runs: from 11 s (8 atoms, 216 k-points, light settings) to 39 s (16 atoms, 144 k-points, spin-polarised, light settings) on 4 vCPUs (Intel Xeon), summing to 3.1 min.", "r²SCAN single point, 2 runs (16 atoms, spin-polarised, light settings): 6 s (108 k-points) and 9 s (147 k-points) on 16 vCPUs.", "r²SCAN relaxation (8 atoms, 294 k-points, 6 steps): 24 s on 4 vCPUs (Intel Xeon).", "r²SCAN single point with band energies (8 atoms, 294 k-points, bands at 160 k-points): 24 s on 4 vCPUs (Intel Xeon).", "Together these used 20 vCPU-minutes."]}}